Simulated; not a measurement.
{"formula": "Ca2NiWO6", "space_group": "C2/m", "property": "Bader charges", "method": {"name": "r²SCAN+U (U = 2.4 eV on Ni and 3 eV on W), with Bader's analysis of the density", "program": "our DFT code", "known_error": "In our tests on over 100 crystals, our DFT code's and VASP's mean charges of an element differed by 0.01 e in the median, and by about 0.3 e at most, in perchlorates, where our DFT code's match a calculation with all the electrons."}, "notes": ["A Bader charge is not an oxidation state: in a salt it's usually smaller, and in an alloy it also counts how the atoms share the space.", "Our own script averages the atoms' charges, and gives any maximum of the density on a bond between two like atoms of a non-metal or metalloid to those atoms.", "The values leave out spin–orbit coupling.", "The remaining notes are on the crystal's structure and ground state.", "In our tests on oxides of divalent Mn or Ni, the gap in r²SCAN with a U was mostly too narrow, by up to 1.8 eV.", "r²SCAN+U can choose the wrong magnetic order, or give one to a crystal that really has none."], "values": {"mean_charges_e": {"Ca": 1.62, "Ni": 1.38, "W": 3.18, "O": -1.3}, "mean_basin_volumes_Å3": {"Ca": 11.7, "Ni": 8.5, "W": 8.3, "O": 12.6}}, "structure": {"cell": {"a": 9.445, "b": 5.47, "c": 5.484, "beta": 125.32}, "sites": [["Ca", "4i", 0.2505, 0, 0.7336], ["Ni", "2a", 0, 0, 0], ["W", "2d", 0, 0.5, 0.5], ["O", "4i", 0.2615, 0, 0.1647], ["O", "8j", 0.0529, 0.256, 0.3132]], "relaxed_in": "r²SCAN+U (U = 2.4 eV on Ni and 3 eV on W)", "starting_structure": "a calculated one from the Alexandria database"}, "ground_state": {"method": "r²SCAN+U", "program": "our DFT code", "energy_above_hull_meV_per_atom": 21, "magnetic_order": "antiferromagnetic"}, "notes_on_the_results": {"notes": ["The remaining notes are on the crystal's structure and ground state.", "The crystal lies 21 meV per atom above another structure of this formula, a measured one (COD 7222333) in space group P2_1/c."]}, "run_times": {"this_property": ["Our DFT code, r²SCAN+U single point with Bader charges (20 atoms, 192 k-points, spin-polarised): 19 s on 16 vCPUs (AMD EPYC)."]}}